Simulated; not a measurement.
{"formula": "NiCrO4", "space_group": "C2/m", "property": "band gap", "method": {"name": "HSE06, without phonons or spin–orbit coupling", "program": "dft", "known_error": "In our tests on 44 magnetic insulators of 3d metals, HSE06 missed the measured gap, mostly an edge of absorption, by 0.7 eV on average, and was usually too wide."}, "notes": ["The least direct gap is taken within one spin.", "HSE06's band edges were sought on its k-mesh, at points where the ground state's bands lie at or near their edges, and where its own levels pointed to a narrower gap. So a place that symmetry doesn't fix is usually taken from those bands, and is only rough.", "Excitations within a partly filled d shell can absorb light far below this gap.", "Coordinates of k are in the reciprocal axes of the conventional cell.", "The remaining notes are on the crystal's structure and ground state.", "r²SCAN+U can choose the wrong magnetic order, or give one to a crystal that really has none."], "values": {"band_gap_eV": 3.19, "gap_type": "between opposite spins", "valence_top_at": "near k = (0.66, 0.04, 0.27)", "conduction_bottom_at": "zone-boundary point k = (1, 0, 0)", "least_direct_gap_eV": 3.27, "least_direct_gap_at": "zone-boundary point k = (1, 0, −0.5)", "sizes_of_the_largest_moments_within_atomic_spheres_μB": {"Ni": 1.7}}, "measured": ["Measured on NiCrO4 (orthorhombic, Cmcm): ordered moment 1.28 μB (for Ni, 4.2 K)."], "structure": {"cell": {"a": 9.794, "b": 8.976, "c": 6.688, "beta": 104.53}, "sites": [["Ni", "4g", 0, 0.1782, 0], ["Ni", "4i", 0.2031, 0, 0.361], ["Cr", "4h", 0, 0.2553, 0.5], ["Cr", "4i", 0.2767, 0, 0.9094], ["O", "4i", 0.1418, 0, 0.037], ["O", "4i", 0.2151, 0, 0.6617], ["O", "8j", 0.0441, 0.1542, 0.3137], ["O", "8j", 0.1348, 0.349, 0.0212], ["O", "8j", 0.1363, 0.3536, 0.6071]], "relaxed_in": "r²SCAN+U (U = 2.4 eV on Ni and 1 eV on Cr)", "starting_structure": "a guess, made by putting other elements into another crystal's structure, and relaxing or resizing it with learned potentials"}, "ground_state": {"method": "r²SCAN+U", "program": "dft", "energy_above_hull_meV_per_atom": 20, "band_gap_eV": 2.19, "magnetic_order": "ferromagnetic"}, "notes_on_the_results": {"notes": ["The valence top is in the majority spin, and the conduction bottom in the other.", "The remaining notes are on the crystal's structure and ground state.", "The crystal lies 20 meV per atom above another structure of this formula, a measured one (COD 1008082) in space group Cmcm."]}, "run_times": {"this_property": ["HSE06 single point with band energies (24 atoms, 30 k-points, bands at 5 k-points, spin-polarised): 41 s on 16 vCPUs (AMD EPYC)."]}}